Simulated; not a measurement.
{"formula": "C12H20N2O5", "space_group": "P-1", "property": "relaxed structure and formation energy", "method": {"name": "r²SCAN+rVV10", "program": "dft", "known_error": "On molecular and organic crystals with hydrogen in our tests, none with a Hubbard U, it put 14 formation energies 0.1 eV per atom below their measured enthalpies, and made volumes 5% too small, on average. Its competing phases and elements may have used any of our builds. Put on one zero, their energies agreed within 0.13 meV per atom in nine of ten, but about one magnetic run in fifty ended in another state."}, "notes": ["The hull is built from a list of measured and predicted phases of these elements, in the same method. Most of those were relaxed by a learned potential and then loosely by DFT, which in a few left the potential's cell as it was.", "The formation energy leaves out zero-point energy, which matters with so much hydrogen, and in our tests those of compounds rich in N–H bonds lay 0.06 to 0.19 eV per atom below their measured enthalpies.", "The cohesive energy is relative to free atoms, and not to free molecules.", "An organic compound can lie far above the hull and still keep, since its bonds change only over high barriers.", "The groups are judged by their atoms' distances, and leave out bonds to metals.", "A label such as C1 counts that element's sites, in the structure's order.", "The formation energy is relative to graphite, H₂ molecules, O₂ molecules and N₂ molecules.", "Our list of phases has no other structure of this formula, so none was compared."], "caution": "Some of these results are doubtful; see the notes after them.", "structure": {"cell": {"a": 4.797, "b": 11.391, "c": 11.389, "alpha": 82.84, "beta": 91.94, "gamma": 80.9}, "sites": [["C", "2i", 0.0096, 0.3804, 0.2352], ["C", "2i", -0.0136, 0.8569, 0.4611], ["C", "2i", 0.0518, 0.6178, 0.2886], ["C", "2i", 0.1288, 0.4485, 0.646], ["C", "2i", 0.1435, 0.5739, 0.6748], ["C", "2i", 0.1825, 0.4479, 0.1687], ["C", "2i", 0.2037, 0.5715, 0.1992], ["C", "2i", 0.2791, 0.8402, 0.9427], ["C", "2i", 0.2613, 0.8495, 0.074], ["C", "2i", 0.2997, 0.8297, 0.4945], ["C", "2i", 0.3679, 0.7518, 0.6134], ["C", "2i", 0.4493, 0.7446, 0.1495], ["H", "2i", -0.0012, 0.709, 0.7854], ["H", "2i", 0.1031, 0.2264, 0.5319], ["H", "2i", 0.0409, 0.8547, 0.0979], ["H", "2i", 0.0564, 0.7087, 0.3063], ["H", "2i", 0.1221, 0.0861, 0.4781], ["H", "2i", 0.1609, 0.9208, 0.89], ["H", "2i", 0.1861, 0.7631, 0.9216], ["H", "2i", 0.2537, 0.0491, 0.675], ["H", "2i", 0.2475, 0.7913, 0.6822], ["H", "2i", 0.3326, 0.9319, 0.0938], ["H", "2i", 0.2388, 0.9917, 0.3002], ["H", "2i", 0.3327, 0.2565, 0.875], ["H", "2i", 0.3839, 0.9125, 0.4998], ["H", "2i", 0.4154, 0.585, 0.5466], ["H", "2i", 0.4117, 0.7842, 0.4266], ["H", "2i", 0.4084, 0.2536, 0.3612], ["H", "2i", 0.4429, 0.7558, 0.2431], ["H", "2i", 0.3685, 0.2601, 0.0891], ["H", "2i", 0.4731, 0.583, 0.0699], ["H", "2i", 0.3955, 0.0822, 0.2196], ["O", "2i", -0.0525, 0.9156, 0.3417], ["O", "2i", 0.279, 0.4107, 0.5672], ["O", "2i", 0.3253, 0.4108, 0.086], ["O", "2i", 0.5657, 0.8269, 0.9087], ["O", "2i", 0.4105, 0.028, 0.2945], ["N", "2i", 0.3124, 0.6309, 0.6083], ["N", "2i", 0.3798, 0.6276, 0.1343]], "relaxed_in": "r²SCAN+rVV10", "before_relaxation": {"source": "a measured one from the Crystallography Open Database", "space_group": "P-1", "cell": {"a": 4.927, "b": 11.673, "c": 11.933, "alpha": 82.1, "beta": 87.99, "gamma": 80.85}, "sites": [["C", "2i", 0.0105, 0.3797, 0.2365], ["C", "2i", 0.0238, 0.8522, 0.463], ["C", "2i", 0.0554, 0.6105, 0.2853], ["C", "2i", 0.1245, 0.454, 0.6483], ["C", "2i", 0.1415, 0.5768, 0.675], ["C", "2i", 0.1853, 0.4449, 0.1705], ["C", "2i", 0.2078, 0.5657, 0.1984], ["C", "2i", 0.2165, 0.8266, 0.9587], ["C", "2i", 0.247, 0.8348, 0.0817], ["C", "2i", 0.3213, 0.8246, 0.4962], ["C", "2i", 0.3668, 0.7497, 0.6099], ["C", "2i", 0.4493, 0.7347, 0.1407], ["H", "2i", 0.0042, 0.6949, 0.7793], ["H", "2i", 0.0542, 0.2194, 0.5334], ["H", "2i", 0.0689, 0.8353, 0.1191], ["H", "2i", 0.0714, 0.6851, 0.3006], ["H", "2i", 0.0797, 0.0989, 0.4858], ["H", "2i", 0.0865, 0.893, 0.9258], ["H", "2i", 0.1418, 0.756, 0.9514], ["H", "2i", 0.156, 0.063, 0.667], ["H", "2i", 0.2486, 0.7859, 0.6662], ["H", "2i", 0.3085, 0.9084, 0.0891], ["H", "2i", 0.338, 0.984, 0.295], ["H", "2i", 0.3688, 0.2601, 0.8915], ["H", "2i", 0.3914, 0.8974, 0.4983], ["H", "2i", 0.405, 0.589, 0.5584], ["H", "2i", 0.4254, 0.7842, 0.4388], ["H", "2i", 0.4441, 0.2542, 0.3679], ["H", "2i", 0.455, 0.7441, 0.2201], ["H", "2i", 0.456, 0.2459, 0.101], ["H", "2i", 0.465, 0.5797, 0.0781], ["H", "2i", 0.484, 0.0571, 0.2246], ["O", "2i", 0.0113, 0.9121, 0.3506], ["O", "2i", 0.2722, 0.4177, 0.5701], ["O", "2i", 0.3297, 0.4095, 0.0894], ["O", "2i", 0.4697, 0.8246, 0.8975], ["O", "2i", 0.4911, 0.0083, 0.2845], ["N", "2i", 0.3092, 0.6316, 0.6071], ["N", "2i", 0.3847, 0.6193, 0.1323]]}}, "values": {"formation_energy_eV_per_atom": -0.367, "energy_above_hull_meV_per_atom": 154, "cohesive_energy_eV_per_atom": 4.55, "band_gap_eV": 1.67, "gap_is_direct": false, "least_direct_gap_eV": 1.7, "density_g_per_cm3": 1.49, "volume_Å3_per_atom": 7.81, "magnetic_order": "none", "covalent_groups_of_non_metals_per_formula_unit": {"C12H18N2O4": 1, "H2O": 1}, "dimensions_of_bonding": 0, "is_polar": false, "nearest_neighbours_Å": {"H–O": 0.98, "H–N": 1.02, "C–H": 1.08, "C–O": 1.25, "C–N": 1.32}, "neighbours": {"C1 and C3": "1 H at 1.08 Å and 2 C at 1.38 to 1.41 Å (C–C–C 121°)", "C2 and C8": "2 H at 1.09 to 1.10 Å (108° apart), 1 O at 1.43 Å and 1 C at 1.51 to 1.52 Å (O–C–C 108 to 111°)", "C4 and C6": "1 O at 1.25 to 1.26 Å and 2 C at 1.40 to 1.52 Å", "C5 and C7": "1 N at 1.32 to 1.33 Å and 2 C at 1.38 to 1.52 Å", "C9 and C10": "2 H at 1.09 to 1.10 Å (107° apart) and 2 C at 1.51 to 1.53 Å (C–C–C 112 to 113°)", "C11 and C12": "2 H at 1.09 Å (107° apart), 1 N at 1.45 Å and 1 C at 1.52 to 1.53 Å (N–C–C 112 to 114°)", "H1, H2, H3, H4, H5, H6, H7, H9, H10, H12, H13, H15, H16 and H17": "1 C at 1.08 to 1.10 Å", "H8, H18 and H20": "1 O at 0.98 to 0.99 Å, facing 1 O at 1.69 to 1.72 Å (O–H···O 169 to 173°)", "H11": "1 O at 0.98 Å, facing 1 O at 1.80 Å (O–H···O 168°)", "H14": "1 N at 1.02 Å, facing 1 O at 1.99 Å (N–H···O 143°)", "H19": "1 N at 1.02 Å, facing 1 O at 2.05 Å (N–H···O 149°)", "O1 and O4": "1 H at 0.99 Å and 1 C at 1.43 Å", "O2 and O3": "1 C at 1.25 to 1.26 Å", "O5": "2 H at 0.98 Å (108° apart)", "N1 and N2": "1 H at 1.02 Å and 2 C at 1.32 to 1.45 Å (C–N–C 125 to 127°)"}, "lowest_mixture_of_other_formulas": [{"formula": "NH3·H2O", "space_group": "Pbca", "share_of_atoms": 0.359, "formation_energy_eV_per_atom": -0.675}, {"formula": "C", "share_of_atoms": 0.282}, {"formula": "H2O", "space_group": "R-3", "share_of_atoms": 0.231, "formation_energy_eV_per_atom": -1.067, "structure_is_from": "the Materials Project"}, {"formula": "CH4", "space_group": "I-43m", "share_of_atoms": 0.128, "formation_energy_eV_per_atom": -0.258, "structure_is_from": "the Materials Project"}], "energy_above_that_mixture_meV_per_atom": 154}, "measured": ["Measured at an unlisted temperature: a = 4.927 Å, b = 11.673 Å, c = 11.933 Å, α = 82.10°, β = 87.99° and γ = 80.85° (Wang et al., Acta Crystallographica E, 2011; COD 2230770). The relaxed volume is 9.3% smaller. In the measured cell, the relaxed fractional coordinates put the farthest atom 0.64 Å from its measured place."], "notes_on_the_results": {"notes": ["DFT reaches this structure both by itself and after a learned potential has taken the relaxation's first steps. No distortion of lower symmetry was looked for, except any that an order of spins or orbitals brings, so the crystal may be unstable against one.", "The crystal's relaxation moved far from the starting structure.", "Its volume ends 9% smaller than in the measured structure from which it began. The calculation leaves out thermal and zero-point expansion.", "The strongest bonds, judged by their lengths, form separate C₁₂H₁₈O₄N₂ and H₂O groups, and the shortest contact between those is H–O at 1.69 Å. That joins two of one kind of part, and not parts of different kinds. Between atoms other than H it is O–O at 2.67 Å.", "No moments survive from a start with parallel spins.", "The band gap is indirect, from a point near k = (0.31, 0.33, −0.4) to a point near k = (0.29, 0.63, 0.18). The least direct gap lies at a point near k = (0.31, 0.54, 0.26). Here k is in the reciprocal axes of the conventional cell.", "In our tests on crystals of molecules, so narrow a gap in r²SCAN+rVV10 was typically 25 to 40% narrower than HSE06's, which may itself be too narrow."]}, "run_times": {"relaxation_and_ground_state": ["The learned potential PET-MAD, first guess at the structure, which DFT may not use (78 atoms): 29 s on 4 vCPUs (Intel Xeon).", "r²SCAN+rVV10 single point, 2 runs (78 atoms, 16 k-points, spin-polarised): 11 to 21 s each on 16 vCPUs.", "r²SCAN+rVV10 relaxation, 5 runs (78 atoms): from 5 s (12 k-points, 2 steps) to 43 s (72 k-points, 2 steps) on 16 vCPUs, summing to 2.3 min.", "r²SCAN+rVV10 single point with band energies, 3 runs (78 atoms, 16 k-points): from 16 s (bands at 15 k-points) to 35 s (bands at 76 k-points) on 16 vCPUs (Intel Xeon), summing to 82 s.", "Together these used 70 vCPU-minutes."]}}